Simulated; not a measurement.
{"material": "amorphous Hf₆₄La₃₆ oxynitride with 13% N", "family": "amorphous high-κ oxides", "design": {"base": "Hf", "second": "La", "second_percent": 36, "third": null, "third_percent": 0, "fourth": null, "fourth_percent": 0, "nitrogen": 13}, "nominal_atomic_percent": {"Hf": 23.63, "La": 13.29, "N": 8.2, "O": 54.88}, "method": "The learned potential PET-MAD-S 1.6 cooled 6 melts of about 99 atoms (starting temperature 4400 to 4500 K) at 97 to 290 K/ps, with its pressure corrected to DFT's, to 45% of their starting temperature, and then to 300 K in a few ps. r²SCAN+rVV10 then relaxed each glass's atoms and volume at 0 K. Springs kept the hot anions from pairing. So fast a quench leaves more disorder than a real glass has, and the composition may really crystallise or unmix. VASP then calculated the cells in r²SCAN+rVV10 at one k-point, without spin. A cell counts as relaxed if no force is over 0.15 eV/Å. A learned potential proposes how the ions follow a strain or a field, and directions in which it slides are pinned. That can leave one cell's modulus a fifth too high. The moduli are Voigt's averages, an upper bound. Neighbours are counted within 1.32 times the cation's usual distance to its three nearest anions, and their means are over the cations. The mean bond length averages each kind of bond's median. The formation energy is from the elements' crystals and molecules, whose runs had their own cutoff and k-meshes, with no correction. The electrons' responses are plain r²SCAN's. The spectrum is of independent electrons on a finer mesh, with the empty bands raised by HSE06's shift. Tauc's line is fitted where α is 30,000 to 200,000 per cm, and no gap is given where it ends well below the cells' lowest transitions. The index is at 633 nm, from ε∞ in a finite field, with that spectrum's dispersion.", "check_against_measurements": {"summary": "Against measurements on dense films and bulk glasses of oxides and oxynitrides, this method's mean error, and its root-mean-square error in a change, were: density 1% low and 5% (45 cases); Young's modulus 18% low and 21% (29 cases); index 1% high and 3% (34 cases); dielectric constant κ 3% low and 37% (76 cases); Tauc gap 13% low and 23% (31 cases, and 1 with no value). Over amorphous materials of all sorts, they were 1% high and 2% for 50 bond lengths, and 1% high and 13% for 53 coordination numbers. No formation energy or thermal conductivity was compared.", "properties": {"density": {"bar": "met", "least_change_taken_as_resolved": "12%"}, "Young's modulus": {"bar": "missed, with an error in a change of 21% (23% among films), against a bar of 11% and 64% for predicting no change", "least_change_taken_as_resolved": "26%"}, "refractive index": {"bar": "missed, with an error in a change of 4.1% among films, against a bar of 3.5% and 19% for predicting no change", "least_change_taken_as_resolved": "7%"}, "dielectric constant κ": {"bar": "missed, with an error in a change of 37% (45% among films), against a bar of 15% and 90% for predicting no change", "least_change_taken_as_resolved": "57%"}, "Tauc gap": {"bar": "missed, with an error in a change of 23%, against a bar of 9% and 39% for predicting no change", "least_change_taken_as_resolved": "26%"}, "mean bond length": {"bar": "missed, with an error in a change of 2.7% among films, against a bar of 2% and 22% for predicting no change", "least_change_taken_as_resolved": "4%"}, "mean coordination number": {"bar": "missed, with an error in a change of 13% (15% among films), against a bar of 10% and 69% for predicting no change", "least_change_taken_as_resolved": "17%"}}}, "known_limit": "In the comparison with measurements, five of nine films with much La or Zr had a calculated κ of 1.6 to 1.8 times the measured one, though two of LaLuO₃ had a third too little. So a rise in κ that comes from adding either may not be real.", "density_g_per_cm3": {"mean": 8.123, "standard_error": 0.088, "cells": 6}, "youngs_modulus_gpa": {"mean": 110.115, "standard_error": 5.672, "cells": 6}, "refractive_index": {"mean": 2.158, "standard_error": 0.009, "cells": 4}, "static_dielectric_constant": {"mean": 21.956, "standard_error": 0.335, "cells": 4}, "tauc_gap_ev": {"mean": 4.051, "standard_error": 0.15, "cells": 4}, "mean_coordination": {"mean": 6.25, "standard_error": 0.05, "cells": 6}, "mean_bond_length_angstrom": {"mean": 2.258, "standard_error": 0.002, "cells": 6}, "formation_energy_ev_per_atom": {"mean": -3.458, "standard_error": 0.019, "cells": 6}, "reuss_lower_bound_on_youngs_modulus_gpa": 95.88, "neighbours": {"Hf": {"N": {"number": 1.021, "median_distance_angstrom": 2.111}, "O": {"number": 4.809, "median_distance_angstrom": 2.094}}, "La": {"N": {"number": 0.671, "median_distance_angstrom": 2.636}, "O": {"number": 6.329, "median_distance_angstrom": 2.482}}, "N": {"Hf": {"number": 2.939, "median_distance_angstrom": 2.111}, "La": {"number": 1.082, "median_distance_angstrom": 2.636}}, "O": {"Hf": {"number": 2.073, "median_distance_angstrom": 2.094}, "La": {"number": 1.529, "median_distance_angstrom": 2.482}}}, "spectrum": {"note": "Near and below the gap it includes the defect states that so fast a quench leaves.", "photon_energy_ev": [3.1, 3.6, 4.1, 4.6, 5.1, 5.6, 6.1, 6.6, 7.1], "epsilon_2": [0.0, 0.0, 0.052, 0.333, 0.931, 1.822, 2.704, 3.637, 4.61]}, "notes_on_the_results": {"remarks": ["1 of the 6 melts showed Bragg peaks at first, and ended amorphous only when cooled again, faster.", "HSE06's highest filled and lowest empty levels at Γ, which may be a defect's, lie 4.46, 4.39, 3.70, 4.04 eV apart in the cells. It puts the six levels on each side of the gap 0.92 eV further apart, on average, than r²SCAN does.", "Tauc's line is fitted to the cells' mean r²SCAN spectrum of independent electrons, raised by that much, where α is 30,000 to 200,000 cm⁻¹. α first reaches 10,000 cm⁻¹ at 4.35 eV and 100,000 cm⁻¹ at 5.15 eV.", "The cells' own indices are 2.139, 2.146, 2.176, 2.171, and those cells' mean density is 8.207 g/cm³."]}, "run_times": ["melt and quench on the learned potential PET-MAD-S 1.6 (with VASP's single points, to correct its pressure), 6 runs (95 to 103 atoms): 8,740 to 11,144 s each on 4 vCPUs (AMD EPYC).", "r²SCAN+rVV10 relaxation in VASP, 6 runs (95 to 103 atoms): 764 to 3,774 s each on 16 vCPUs (AMD EPYC, Intel Xeon).", "r²SCAN response to a field in VASP, 4 runs (95 to 103 atoms): 1,584 to 3,438 s each on 16 vCPUs (AMD EPYC, Intel Xeon).", "r²SCAN+rVV10 force constants in VASP, 4 runs (95 to 103 atoms): 1,071 to 1,984 s each on 16 vCPUs (AMD EPYC).", "r²SCAN+rVV10 elastic constants in VASP, 6 runs (95 to 103 atoms): 1,232 to 4,653 s each on 16 vCPUs (AMD EPYC, Intel Xeon).", "HSE06 levels in VASP, 4 runs (95 to 103 atoms): 333 to 595 s each on 16 vCPUs (AMD EPYC, Intel Xeon).", "r²SCAN optical spectrum in VASP, 4 runs (95 to 103 atoms): 1,109 to 1,623 s each on 16 vCPUs (AMD EPYC)."]}